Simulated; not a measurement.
{"material": "amorphous Si₀.₇Hf₀.₃O₂ on monolayer WSe₂", "family": "amorphous insulators on monolayer channels", "design": {"channel": "WSe2", "host": "Si", "guest": "Hf", "share": 0.3, "nitrogen": 0}, "what": "one cell of amorphous Si₀.₇Hf₀.₃O₂", "formula": "Hf11O74Si26", "method": "Quenched from the melt with the learned potential PET-MAD, which also gave the vibrations, and relaxed with its cell in r²SCAN (our DFT code). The gap with vibrations is from one snapshot, so its difference from the gap at rest is noisy. A gap is at Γ. It passes over one filled level for every 20 anions, and up to as many empty ones that are spread over fewer than ten atoms. The optical permittivity is from r²SCAN in VASP.", "check_against_measurements": {"summary": "This method failed its check, against 20 barriers for holes by photoemission on MoS₂ and WS₂ of one or more layers. A change of insulator was 1.31 eV off (root mean square), where 0.5 was allowed and predicting no change gives 1.28. The values were 1.0 eV off, and the worst, one each of TiO₂ and ZnO, 2.5 eV. Three changes of channel on silica were 0.95 eV off, against 0.57. Six conduction edges by internal photoemission were from 0.4 eV too low to 1.4 eV too high. These figures are from before hydrogen was tethered to the anions in the melt. The channel's gap, which the barrier for electrons subtracts, is unchecked, as are the density, the permittivity and the bonds.", "properties": {}}, "caveats": ["By our own rule, a cell is partly crystallised if its cations' strongest Bragg peak is over half a perfect crystal's. Glassy ones have 0.15 to 0.4 of it, and some lie between.", "The hybrid's gaps of these glasses can miss those of real films by about 2 eV either way. Silica's is 9.9 eV against a measured 8.9 (Afanas'ev and Stesmans, 2000)."], "quench_ps": 13.8, "partly_crystallised": false, "density_g_cm3": 3.589, "optical_permittivity_zz": 2.383, "gap_ev": {"r2scan": 5.338, "hse06": 6.485, "dielectric_dependent_pbe0": 8.958, "dielectric_dependent_pbe0_with_vibrations": 8.832}, "cations": {"Hf": {"anions_around": 5.0, "median_bond_angstrom": 1.978}, "Si": {"anions_around": 4.0, "median_bond_angstrom": 1.617}}, "largest_force_left_ev_angstrom": 0.032, "structure_from_learned_potential": {"lattice_angstrom": [[12.159, 0.0, 0.0], [0.0, 12.159, 0.0], [0.0, 0.0, 12.159]], "sites_fractional": [["Si", 0.1137, 0.7872, 0.8956], ["O", 0.6716, 0.2687, 0.0517], ["O", 0.9274, 0.2919, 0.7727], ["Si", 0.0683, 0.0177, 0.4469], ["Si", 0.375, 0.7142, 0.6164], ["Si", 0.9701, 0.4032, 0.5059], ["O", 0.5534, 0.2569, 0.4718], ["Si", 0.1779, 0.0532, 0.1461], ["Si", 0.2619, 0.6168, 0.2498], ["O", 0.1597, 0.5317, 0.2546], ["Hf", 0.6393, 0.765, 0.3835], ["O", 0.0544, 0.0946, 0.1723], ["O", 0.6557, 0.6343, 0.8285], ["Hf", 0.9071, 0.1186, 0.1121], ["Si", 0.7823, 0.3404, 0.074], ["Hf", 0.4986, 0.6254, 0.8092], ["O", 0.1366, 0.1195, 0.394], ["O", 0.1816, 0.922, 0.1858], ["Si", 0.4303, 0.5698, 0.4335], ["O", 0.6381, 0.3256, 0.7009], ["O", 0.1367, 0.9081, 0.8485], ["O", 0.9949, 0.7916, 0.9588], ["O", 0.431, 0.3176, 0.6387], ["Si", 0.9558, 0.2996, 0.9043], ["O", 0.9441, 0.7473, 0.5575], ["O", 0.299, 0.2806, 0.9199], ["Hf", 0.0237, 0.1752, 0.6565], ["O", 0.8107, 0.0498, 0.9987], ["O", 0.3385, 0.9054, 0.3337], ["O", 0.4955, 0.714, 0.6705], ["O", 0.2538, 0.5288, 0.9575], ["O", 0.9391, 0.0073, 0.4162], ["O", 0.6491, 0.895, 0.277], ["O", 0.4962, 0.2613, 0.8444], ["Si", 0.4163, 0.2272, 0.9452], ["Si", 0.5712, 0.2297, 0.1269], ["O", 0.7568, 0.712, 0.6518], ["O", 0.3532, 0.6153, 0.5312], ["O", 0.8673, 0.6694, 0.8342], ["O", 0.0372, 0.6392, 0.3981], ["Si", 0.0393, 0.5367, 0.3117], ["O", 0.3391, 0.2836, 0.4401], ["O", 0.0432, 0.308, 0.5628], ["O", 0.3457, 0.037, 0.4968], ["Si", 0.2087, 0.865, 0.3008], ["Si", 0.7383, 0.979, 0.9163], ["O", 0.7904, 0.8574, 0.9025], ["O", 0.5652, 0.0916, 0.1287], ["O", 0.4285, 0.0926, 0.9566], ["O", 0.0575, 0.3817, 0.9227], ["Hf", 0.8059, 0.6002, 0.1682], ["O", 0.8404, 0.9209, 0.6455], ["O", 0.7634, 0.8357, 0.4692], ["Hf", 0.5017, 0.9647, 0.258], ["O", 0.073, 0.0423, 0.5769], ["O", 0.8477, 0.1475, 0.636], ["Si", 0.8284, 0.8037, 0.5869], ["O", 0.9509, 0.5611, 0.2172], ["O", 0.7903, 0.5004, 0.7199], ["O", 0.4817, 0.4684, 0.7807], ["O", 0.844, 0.3518, 0.956], ["O", 0.9881, 0.1808, 0.9603], ["O", 0.8318, 0.0192, 0.2158], ["Si", 0.8687, 0.7554, 0.9361], ["O", 0.9603, 0.0485, 0.7776], ["O", 0.1368, 0.6606, 0.5935], ["O", 0.7476, 0.4589, 0.1206], ["O", 0.4611, 0.2714, 0.0657], ["O", 0.3144, 0.6364, 0.131], ["Si", 0.7681, 0.6257, 0.757], ["Si", 0.2988, 0.6473, 0.9996], ["Si", 0.8433, 0.037, 0.7125], ["Si", 0.4449, 0.3278, 0.5068], ["O", 0.685, 0.1102, 0.3847], ["O", 0.1882, 0.4964, 0.736], ["Hf", 0.2941, 0.1417, 0.3783], ["Si", 0.3855, 0.916, 0.4669], ["O", 0.1324, 0.9051, 0.4023], ["Hf", 0.7899, 0.99, 0.3602], ["O", 0.5116, 0.8932, 0.4266], ["Hf", 0.0988, 0.0649, 0.8799], ["O", 0.2106, 0.7449, 0.9777], ["O", 0.2762, 0.1133, 0.2157], ["O", 0.7388, 0.0364, 0.7949], ["Hf", 0.7951, 0.3443, 0.6782], ["O", 0.8426, 0.3663, 0.5261], ["O", 0.3594, 0.5649, 0.3226], ["Si", 0.0223, 0.6433, 0.5297], ["O", 0.5309, 0.6541, 0.4197], ["O", 0.1389, 0.1783, 0.7729], ["O", 0.456, 0.9236, 0.1066], ["O", 0.2184, 0.7342, 0.2964], ["O", 0.6092, 0.9668, 0.9521], ["O", 0.8599, 0.2677, 0.1531], ["O", 0.474, 0.1098, 0.3323], ["Si", 0.5813, 0.1886, 0.3638], ["O", 0.0075, 0.4253, 0.3787], ["O", 0.5905, 0.2654, 0.2536], ["O", 0.3439, 0.8286, 0.5558], ["Si", 0.5136, 0.3441, 0.7418], ["Si", 0.5107, 0.0143, 0.0254], ["Hf", 0.2053, 0.4061, 0.8715], ["O", 0.8201, 0.6998, 0.0461], ["O", 0.1906, 0.0626, 0.0149], ["O", 0.1022, 0.6908, 0.8031], ["O", 0.7226, 0.6711, 0.2857], ["O", 0.4744, 0.4511, 0.4687], ["O", 0.416, 0.6701, 0.9407], ["O", 0.9778, 0.5235, 0.5676], ["O", 0.3012, 0.6833, 0.7245], ["Si", 0.1779, 0.6267, 0.7156]]}, "structure_after_r2scan": {"lattice_angstrom": [[12.314, 0.36, 0.017], [0.36, 11.809, 0.199], [0.017, 0.199, 12.35]], "sites_fractional": [["Si", 0.1077, 0.7749, 0.8987], ["O", 0.662, 0.2877, 0.0491], ["O", 0.9157, 0.292, 0.7804], ["Si", 0.0695, 0.032, 0.4411], ["Si", 0.3743, 0.7181, 0.6115], ["Si", 0.9654, 0.4112, 0.5086], ["O", 0.5528, 0.2533, 0.4609], ["Si", 0.1819, 0.0589, 0.1443], ["Si", 0.2674, 0.6091, 0.252], ["O", 0.1665, 0.5281, 0.2681], ["Hf", 0.6475, 0.7647, 0.3949], ["O", 0.0555, 0.0916, 0.1713], ["O", 0.6476, 0.6375, 0.8262], ["Hf", 0.9055, 0.1014, 0.1165], ["Si", 0.7756, 0.3404, 0.0832], ["Hf", 0.4944, 0.6188, 0.8046], ["O", 0.1333, 0.1395, 0.3929], ["O", 0.1997, 0.9235, 0.1823], ["Si", 0.4367, 0.5753, 0.4289], ["O", 0.6401, 0.3139, 0.6916], ["O", 0.1256, 0.9036, 0.863], ["O", 0.991, 0.7674, 0.9596], ["O", 0.4355, 0.3052, 0.6338], ["Si", 0.9458, 0.3005, 0.9083], ["O", 0.9469, 0.7596, 0.5621], ["O", 0.2994, 0.2704, 0.9019], ["Hf", 0.0251, 0.1708, 0.6603], ["O", 0.8119, 0.0388, 0.0055], ["O", 0.344, 0.9017, 0.3381], ["O", 0.4935, 0.7085, 0.6638], ["O", 0.2474, 0.5099, 0.9627], ["O", 0.9401, 0.0276, 0.4146], ["O", 0.6495, 0.8919, 0.2847], ["O", 0.5009, 0.2487, 0.8369], ["Si", 0.418, 0.2216, 0.9348], ["Si", 0.5631, 0.2391, 0.117], ["O", 0.7604, 0.7189, 0.658], ["O", 0.3543, 0.6339, 0.5153], ["O", 0.8595, 0.6509, 0.8428], ["O", 0.0374, 0.6492, 0.3993], ["Si", 0.0446, 0.5433, 0.3172], ["O", 0.3412, 0.2997, 0.4363], ["O", 0.0367, 0.311, 0.5717], ["O", 0.3395, 0.0509, 0.4851], ["Si", 0.2179, 0.8675, 0.3006], ["Si", 0.7428, 0.9784, 0.9186], ["O", 0.7973, 0.8548, 0.8924], ["O", 0.5679, 0.0966, 0.1244], ["O", 0.4312, 0.0846, 0.9584], ["O", 0.0493, 0.3758, 0.9205], ["Hf", 0.8115, 0.6021, 0.1791], ["O", 0.8352, 0.9309, 0.651], ["O", 0.7657, 0.8462, 0.4759], ["Hf", 0.5014, 0.9632, 0.2637], ["O", 0.0759, 0.0439, 0.571], ["O", 0.8471, 0.1578, 0.6383], ["Si", 0.8286, 0.8124, 0.5936], ["O", 0.9611, 0.5697, 0.2188], ["O", 0.7802, 0.4978, 0.7179], ["O", 0.486, 0.4619, 0.7691], ["O", 0.842, 0.358, 0.9708], ["O", 0.9784, 0.1737, 0.9644], ["O", 0.8492, 0.9856, 0.2187], ["Si", 0.8655, 0.7421, 0.9375], ["O", 0.961, 0.0488, 0.7776], ["O", 0.1383, 0.6594, 0.5897], ["O", 0.7535, 0.4593, 0.1411], ["O", 0.4547, 0.2769, 0.0489], ["O", 0.3124, 0.6181, 0.1306], ["Si", 0.7621, 0.6238, 0.7609], ["Si", 0.2952, 0.6271, 0.001], ["Si", 0.8429, 0.0452, 0.7191], ["Si", 0.4473, 0.3288, 0.5045], ["O", 0.685, 0.114, 0.3582], ["O", 0.1925, 0.4906, 0.7344], ["Hf", 0.2875, 0.1627, 0.371], ["Si", 0.3851, 0.9238, 0.4683], ["O", 0.1357, 0.9167, 0.393], ["Hf", 0.798, 0.9896, 0.361], ["O", 0.5123, 0.898, 0.4353], ["Hf", 0.0962, 0.0658, 0.8884], ["O", 0.205, 0.73, 0.9789], ["O", 0.2709, 0.1236, 0.214], ["O", 0.7424, 0.0514, 0.8037], ["Hf", 0.7927, 0.3398, 0.6709], ["O", 0.8398, 0.3797, 0.5221], ["O", 0.3691, 0.5552, 0.3213], ["Si", 0.0237, 0.6505, 0.5295], ["O", 0.5334, 0.658, 0.4049], ["O", 0.1364, 0.1744, 0.7758], ["O", 0.4702, 0.9191, 0.1144], ["O", 0.2266, 0.7324, 0.2963], ["O", 0.6179, 0.9633, 0.9571], ["O", 0.841, 0.2468, 0.1604], ["O", 0.47, 0.1159, 0.3243], ["Si", 0.5748, 0.1936, 0.3488], ["O", 0.01, 0.4308, 0.3853], ["O", 0.5715, 0.2782, 0.2413], ["O", 0.3409, 0.8446, 0.5639], ["Si", 0.5167, 0.3327, 0.7327], ["Si", 0.5196, 0.011, 0.0308], ["Hf", 0.1954, 0.3983, 0.8702], ["O", 0.8129, 0.6987, 0.05], ["O", 0.1937, 0.0716, 0.0147], ["O", 0.1052, 0.6902, 0.7976], ["O", 0.7418, 0.6711, 0.3051], ["O", 0.4826, 0.4568, 0.4821], ["O", 0.4078, 0.6473, 0.9371], ["O", 0.9742, 0.5324, 0.5683], ["O", 0.3025, 0.6771, 0.7161], ["Si", 0.1811, 0.6253, 0.7105]]}, "run_times": ["r²SCAN and HSE06 on the channel in our DFT code, 2 runs (3 to 12 atoms): 24 to 45 s each on 16 vCPUs (AMD EPYC, Intel Xeon).", "melt, quench and vibrations of the glass with PET-MAD, 6 runs (111 atoms): 2,100 to 2,562 s each on 4 vCPUs (AMD EPYC).", "r²SCAN relaxation of the glass in our DFT code, 6 runs (111 atoms): 136 to 384 s each on 16 vCPUs (AMD EPYC, Intel Xeon).", "levels of the glass in our DFT code, once with HSE06 and twice with dielectric-dependent PBE0, 6 runs (111 atoms): 381 to 595 s each on 16 vCPUs (AMD EPYC, Intel Xeon).", "melt and quench of the film with PET-MAD, 16 runs (141 atoms): 845 to 2,476 s each on 4 vCPUs (AMD EPYC, Intel Xeon).", "relaxation of the sheet on the film with PET-MAD and D3, 16 runs (177 atoms): 141 to 790 s each on 4 vCPUs (AMD EPYC, Intel Xeon).", "r²SCAN+rVV10 relaxation of the stack in our DFT code, 16 runs (177 atoms): 93 to 211 s each on 16 vCPUs (AMD EPYC)."]}